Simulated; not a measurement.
{"fragment": "CH3NCH", "formula": "C2H4N", "face": "MnP-type RhSi(011)", "about": "Part of a network of reactions for the thermal atomic layer deposition of RhSi on itself. The slab was cut from the crystal at rev-vdW-DF2's lattice (a = 5.570, b = 3.107, c = 6.393 Å), and is 7.0 Å thick, with its lowest 50% of atoms held and Si outermost. In rev-vdW-DF2 it had the lowest surface energy of 38 endings of 9 low-index faces that aren't polar, each in its smallest cell, at chemical potentials midway between those of the film's equilibria with its two neighbouring solids. In rev-vdW-DF2's tests of this slab with Cl, CO and an adatom, a finer k-mesh than the energies' moved an energy of adsorption by up to 0.02 eV (1.2%), and more held layers by 0.05 eV (3.8%), where the percentages are of those energies' mean size. The film is taken to be this form of the crystal, though it may grow in another, or be amorphous.", "method": "Plane-wave PAW DFT. rev-vdW-DF2 made the structures and vibrations, from starts that learned potentials proposed, and r²SCAN+rVV10, optB88-vdW and RPBE are single points on those structures. optB88-vdW is close kin to rev-vdW-DF2, so their agreement shows little, and RPBE has no dispersion, so it binds large fragments too weakly. A star marks what is adsorbed. Each fragment is alone in its cell on a clean face, where a film that grows is crowded and rough. Energies are electronic, with no zero-point energy unless they say so. The slab is Rh48Si48, with its lowest 48 atoms held, in a cell of 1.58 nm² by 25 Å, with a dipole correction. Its k-mesh is 2×2 shifted for structures and 2×2 shifted for energies, which are extrapolated from a Gaussian smearing of 0.2 eV. Each energy had a search for lower electronic states. rev-vdW-DF2's also tested for a magnet, and the other methods have spin only where it found one. Free molecules and solids were relaxed in rev-vdW-DF2 too, in cells and meshes of their own, and each method has one cutoff for them and the slab. Atoms count as bonded within 1.22 times the sum of their covalent radii plus 0.1 Å, and hollows of different stacking aren't told apart. Wavenumbers are with the slab held still, so by the reduced mass the stretch of a bond to one of its atoms is too low, by up to about half where that atom is much the lighter.", "search": "The learned potential PET-MAD relaxed 112 starts, which were made by docking it at random sites. It then tried 64 changes to the lowest. Another learned potential relaxed 144 more starts. DFT relaxed 5 of the proposed structures.", "known_errors": ["Against 9 binding energies of H, O and small molecules on Ru, Rh and Ir, derived from measurements, the mean absolute error was 0.33 eV (29% of the mean size) in rev-vdW-DF2, 0.49 (43%) in r²SCAN+rVV10, 0.33 (29%) in optB88-vdW and 0.29 (25%) in RPBE. In rev-vdW-DF2, all of them were too strong. RPBE's error is mostly that of NH₃ and two alkanes, which it binds too weakly or not at all. In rev-vdW-DF2, 7 differences between them of over 0.2 eV (0.61 on average) were 25% off, and 100% had the right sign. So rev-vdW-DF2 missed our pass mark (0.2 eV and 25%, with differences under 50% off and 85% right in sign). Trends between faces are barely tested. No measured case had a halogen, a precursor or a large ligand, or was on Mo or a compound.", "A random 75 early fragments were searched again, about three times as hard and from another seed. In rev-vdW-DF2 that found a state over 0.1 eV lower (3% of a mean formation energy) in 6 of them, by at most 0.8 eV. The larger ones among them had had about 50 to 65 starts on PET-MAD, where later ones have 112."], "formation_energy_eV": {"reaction": "2 CH4(g) + NH3(g) → CH3NCH* + 3.5 H2(g)", "rev-vdW-DF2": 1.87, "r²SCAN+rVV10": 2.14, "optB88-vdW": 1.84, "RPBE": 2.84, "range": "1.00 eV, 46% of their mean size (0.30 eV without RPBE)", "signs": "agree"}, "in_rev-vdW-DF2": {"bonded": "C to 1 Rh; N to 1 Si", "bonds_to_the_slab_Å": {"C1–Rh(s)": [2.01], "N3–Si(s)": [1.85]}, "own_bonds_Å": {"C1–H2": 1.1, "C1–N3": 1.31, "N3–C4": 1.46, "C4–H5": 1.1, "C4–H6": 1.1, "C4–H7": 1.1}, "bader_charge_e": -0.5, "bader_charges_e": {"C1": 0.44, "H2": 0.06, "N3": -1.44, "C4": 0.34, "H5": 0.04, "H6": 0.04, "H7": 0.03}, "work_function_eV": {"clean": 4.84, "with_it": 4.26}, "d_band_centre_of_the_bonded_atoms_when_clean_eV": -2.06, "largest_move_of_a_slab_atom_Å": 0.18, "poses_and_their_eV_above_it_on_the_structures_mesh": [["C to 1 Rh; N to 1 Si", 0.0], ["C to 1 Rh; N to 1 Si", 0.05], ["C to 1 Rh and 1 Si; N to 1 Si", 0.16], ["C to 1 Rh and 1 Si; N to 1 Si", 0.41], ["C to 1 Rh and 1 Si; N to 1 Rh and 1 Si", 0.46]], "structure_Å": "C1 0.00 0.00 1.25; H2 0.84 0.13 1.95; N3 -1.10 -0.55 1.71; C4 -1.31 -1.08 3.05; H5 -1.51 -2.16 2.99; H6 -2.17 -0.58 3.51; H7 -0.41 -0.91 3.66; Rh(s) -0.09 0.60 -0.67; Si(s) -2.11 -0.59 0.16"}, "run_times": ["a search for a fragment's poses with the learned potential PET-MAD (103 atoms): 442 s on 16 vCPUs (AMD EPYC).", "relaxations with a learned potential, and not DFT (103 atoms): 21 s on one shared H100.", "rev-vdW-DF2 relaxation of a slab, 6 runs (96 to 103 atoms): 34 to 586 s each on 16 vCPUs (AMD EPYC, Intel Xeon).", "rev-vdW-DF2 single point on a slab, with a search for lower electronic states, 3 runs (96 to 103 atoms): 30 to 247 s each on 16 vCPUs (AMD EPYC).", "r²SCAN+rVV10 single point on a slab, with a search for lower electronic states, 2 runs (96 to 103 atoms): 138 to 145 s each on 16 vCPUs (AMD EPYC).", "optB88-vdW single point on a slab, with a search for lower electronic states, 2 runs (96 to 103 atoms): 26 to 40 s each on 16 vCPUs (AMD EPYC).", "RPBE single point on a slab, with a search for lower electronic states, 2 runs (96 to 103 atoms): 19 to 96 s each on 16 vCPUs (AMD EPYC, Intel Xeon).", "rev-vdW-DF2 force constants of an adsorbate by finite differences in the DFT code, 2 runs (103 atoms): 475 to 496 s each on 16 vCPUs (AMD EPYC)."]}